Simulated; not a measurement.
{"formula": "TaFe2", "space_group": "P6_3/mmc", "property": "dilute substitutional solute", "of": {"solute": "Te"}, "method": {"name": "r²SCAN supercell, relaxed in a fixed cell and corrected for its strain", "program": "dft", "known_error": "In pure non-magnetic metals, plain r²SCAN missed 22 measured heats of solution by 0.13 eV on average and up to 0.5, 32 changes of volume by 0.6 Å³ and up to 3.8, with transition metals' the worst, and 18 bindings with a vacancy by 0.07 eV and up to 0.2, and all three heats at saturation were 0.3 to 0.7 eV too high; no compound was checked; no magnet was checked in this functional."}, "notes": ["One atom of Te took the place of one of Fe or Ta in a ferromagnetic supercell of 48 atoms that repeats every 9.3 Å, and the atoms were relaxed in the fixed cell. Each of three unlike sites was calculated.", "An element's sites are numbered in the order in which the structure lists them.", "The values leave out spin–orbit coupling.", "The remaining notes are on the crystal's structure and ground state.", "r²SCAN can give a metal moments that are too large, or that the real one lacks, and can choose the wrong order."], "values": {"replaces": "Fe", "site": ["Fe", "2a", 0, 0, 0], "heat_of_solution_from_its_element_eV": 0.78, "chemical_potential_of_the_replaced_atom_for_that_heat_from_its_element_eV": -0.05, "heat_of_solution_at_saturation_eV": 1.5, "change_of_volume_Å3_per_solute_atom": 8.2}, "structure": {"cell": {"a": 4.863, "c": 7.907}, "sites": [["Ta", "4f", "1/3", "2/3", 0.0578], ["Fe", "2a", 0, 0, 0], ["Fe", "6h", 0.8307, 0.6614, 0.25]], "relaxed_in": "r²SCAN", "starting_structure": "a calculated one from the Materials Project"}, "ground_state": {"method": "r²SCAN", "program": "dft", "energy_above_hull_meV_per_atom": 0, "magnetic_order": "ferromagnetic"}, "notes_on_the_results": {"notes": ["Its heat of solution on Fe1 is 0.78 eV, counted from trigonal Te (space group P3_121). That is for the growth of the host that favours the solute most, with a chemical potential, counted from the element at 0 K, of −0.05 eV for Fe, in equilibrium with solid Ta₆Fe₇ from the Materials Project. The heat would be 0.88 eV on Fe2 and 0.99 eV on Ta, in the growth that favours each. So those differences needn't be site preferences. The Te prefers the site of Fe1 to that of Ta by 0.32 eV where the host is grown poorest in Fe, and the site of Fe1 to that of Ta by 0.16 eV where it is poorest in Ta. At saturation the heat on Fe1 is 1.50 eV, with chemical potentials, counted from the elements at 0 K, of −0.67 eV for Te and 0.00 eV for Fe, in equilibrium with solid TaFe₅ from Alexandria and solid FeTa₄Te₄ from the Materials Project. That heat depends on how stable solid TaFe₅ really is, for which only a predicted structure was used. The higher the heat at saturation, the less dissolves.", "With the Te on Fe1, relaxing moves the nearest atoms: 6 Fe by 0.10 Å outwards; 6 Ta by 0.05 Å outwards. The Te stays on the site, and as nearest neighbours has 6 Fe at 2.54 Å and 6 Ta at 2.90 Å. By the cell's stress and the host's bulk modulus, each atom of Te would swell the crystal by 8.2 Å³, or 61% of a mean atom's volume. For the fixed cell's strain, 0.04 eV has been taken off its energy there. For a large misfit, larger cells changed the heats by up to 0.2 eV in our three tests, and may change them by more. The Te has next to no moment. It changes the crystal's net moment by −2.33 μB.", "On Fe2 the Te would change the volume by +9.2 Å³, has next to no moment, and has 6 Fe at 2.49 to 2.56 Å and 6 Ta at 2.91 Å. On Ta it would change the volume by +3.6 Å³, has a moment of 0.11 μB along the host's, and has 12 Fe at 2.87 to 2.90 Å and 4 Ta at 2.99 Å.", "No site between the atoms was calculated. Each cell was relaxed again after the Te had been pushed 0.3 Å off its place, so that no symmetry could hold it. That gained no more than 0.02 eV. A lower form may still have been missed. Zero-point motion and the entropy of vibrations are left out."]}, "run_times": {"this_property": ["Choice of a supercell: 2 s on 16 vCPUs (Intel Xeon).", "r²SCAN single point (12 atoms, 960 k-points, spin-polarised): 3.5 min on 16 vCPUs (Intel Xeon).", "r²SCAN single point, 5 runs (spin-polarised): from 2.0 min (12 atoms, 960 k-points) to 5.8 min (48 atoms, 240 k-points) on 16 vCPUs, summing to 18 min.", "r²SCAN relaxation in a fixed cell, 9 runs (48 atoms, 3×3×3 k-mesh, spin-polarised): from 53 s to 2.4 min (both of those: 5 steps) on 16 vCPUs (AMD EPYC), summing to 14 min.", "Together these used 9.6 vCPU-hours.", "Its runs, timed or not, include those on the perfect crystal, but not any shared ones behind its elements' energies and its competing phases."]}}